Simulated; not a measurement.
{"property": "binding of a point defect to a dislocation", "host": "AlAs", "host_structure": "zinc-blende", "dislocation": "perfect 60° dislocation", "burgers_vector": "1/2⟨110⟩, 4.02 Å long", "line": "⟨110⟩", "glide_plane": "{111}", "core": "Al core", "form": "glide set, with a 5/7 ring and a single period (rings as seen along the line)", "defect": "interstitial Li", "series": ["Interstitials at the perfect 60° dislocation (Al core) in AlAs, by defect", "Interstitial Li at the dislocations of AlAs, by dislocation"], "definition": "The defect's energy in the perfect crystal less that at its best place found at the core, each over the same cell without it, so that a positive value means attraction. The defect is defined by the atoms added and removed, and may take any shape. The main value has the Fermi level at the middle of each method's own gap, and on each side the charge that HSE06 makes stable there, among those found. The cores' own bands keep their filling.", "cell": "A periodic cell of 576 atoms, 16.1 Å long along the line, has two straight dislocations of opposite sign. Each lies 20 Å from the nearest other, and the cell was strained to cancel its mean stress, except along the line. They were begun undissociated, and the cell is too small for widely split partials. The two cores are chemically unlike, and can carry opposite charges, which shifts each one's electrostatic potential. One dislocation takes the defect.", "method": "Plane-wave PAW DFT in our DFT code, at 0 K, with no vibrations or spin–orbit coupling. Every run has a cutoff of 330 eV (the middle of its fade, and below the program's default for many elements), with our DFT code's larger frozen core for As, and Gaussian smearing of 0.01 eV. r²SCAN relaxed the structures, at its own lattice. The values in HSE06 and a dielectric-dependent r²SCAN hybrid (12.1% exact exchange, which is 1/ε∞ in r²SCAN) are single points on those. Each supercell's energy follows our DFT code's search for lower electronic states, magnetic ones included. The reference is a perfect supercell of 576 atoms with the same length along the line. Forces are under 0.02 eV/Å, at the k-point (¼, ¼, ¼). Charged cells have Kumagai and Oba's correction, with r²SCAN's static permittivity (a mean of 10.3), and the two cells are aligned by the potential at the atoms farthest from the cores. A charge counts only where our own test finds its carriers bound to the defect, and not spread through the cell or along a core. A carrier that only a hybrid's own relaxation would trap is missed.", "search": "At the core the learned potential PET-MAD made 96 relaxations, from unlike hollows and other places and from random leaps. At each charge of the main search another learned potential relaxed 76 starts. In 288 more in all, the interstitial had changed places with a near atom. DFT relaxed 34 structures: the lowest of those, and at other charges its own lowest and some with a bond opened, and some for their likeness to the crystal's best. The perfect crystal was searched likewise, with 6 in DFT.", "known_errors": "This kind of calculation missed its small check against measurements. In Si, r²SCAN binds neutral O 44% and neutral B 90% more strongly than measured, and neutral Au 53% more weakly, though measurements average over sites. A weaker check of sites, mostly against images of nitride alloys, passed with 9 of 10: in eight cases in GaN, AlN and diamond (four from one experiment) r²SCAN puts the solute on the observed side of the core, as its size alone would, and in GaN it picks the dislocation that gathers more Al, but not the one that gathers more Mg. Binding energies in other hosts, and the charge levels, are unchecked. In 15 repeats, a cell with 1.8 times the atoms changed r²SCAN's binding by 0.025 eV (3%) on average, and by up to 0.08 eV (20%) for a charged dopant in GaAs. In 5, a longer line changed it by 0.016 eV (1%) on average. In 29 random cases, two searches from different seeds, one twice as wide and neither with exchanges of atoms, gave main values within 0.05 eV in 25. For a vacancy and an interstitial in SiC they differed by 0.6 and 0.7 eV (19 and 66%). In 6 cases the energy at some charge differed by over 0.1 eV, so the other charges and the levels are less sure. On 67 bindings in 14 semiconductors, r²SCAN in VASP differed by 0.024 eV (2%) on average, and at most by 0.18 eV (43%), for Cu in InP. That leaves out five in which VASP ended in another spin state, and those in which it gave no value. In 58 tests of r²SCAN, PBEsol and RPBE on small cells, these settings gave forces within 0.5% of those at 600 eV with the default cores.", "doubts": ["A charged defect's binding here includes the electrostatic potential of a charged line, which depends on the distance to the other core, and in a real crystal on its screening.", "Some of these results are doubtful; see the notes after them."], "charge": {"at_the_core": 1, "in_the_perfect_crystal": 1}, "binding_energy_eV": {"r²SCAN": -0.05, "HSE06": -0.06, "dielectric-dependent r²SCAN hybrid": -0.05}, "agreement": "All find repulsion. They span 0.01 eV, or 19% of their mean size.", "by_charge": {"+3": {"r²SCAN at the core": "leaves holes in a band", "r²SCAN in the perfect crystal": "leaves holes in a band"}, "+1": {"r²SCAN at the core": "4 As + 6 Al at 2.49–3.00 Å, 0.0 μB", "r²SCAN in the perfect crystal": "4 As + 6 Al at 2.48–2.91 Å, 0.0 μB", "binding_eV": {"r²SCAN": -0.05, "HSE06": -0.06}}, "0": {"r²SCAN at the core": "3 As + 6 Al at 2.79–3.29 Å, 1.0 μB", "r²SCAN in the perfect crystal": "leaves electrons in a band"}, "−1": {"r²SCAN at the core": "3 As + 4 Al at 2.74–3.04 Å, 0.0 μB", "r²SCAN in the perfect crystal": "leaves electrons in a band"}, "−2": {"r²SCAN at the core": "4 Al + 3 As at 2.69–3.22 Å, 1.0 μB, but not stable while the clean core is neutral, so the core itself may hold these carriers", "r²SCAN in the perfect crystal": "not calculated"}, "−3": {"r²SCAN at the core": "4 Al + 3 As at 2.76–3.14 Å, 0.0 μB, but not stable while the clean core is neutral, so the core itself may hold these carriers", "r²SCAN in the perfect crystal": "not calculated"}}, "charge_levels": {"about": "Transitions between the charges that count, in eV above the perfect crystal's valence edge, so with no shallow, hydrogen-like ones. HSE06 has only the charges that r²SCAN makes stable, or nearly so, in or near its gap, at the core or in the crystal. The core's are given only within the window in which the clean core stays neutral, as judged by the clean array's bands and by opening or forming a bond to trap two carriers, with like trials of one.", "r²SCAN": {"crystal's_gap": 1.81, "in_the_perfect_crystal": "none found", "window": [0.4, 1.21], "at_the_core": {"+1/0": 0.77, "0/−1": 1.03}, "binding_eV_with_the_Fermi_level_at_the_window's_ends": [-0.05, 0.57]}, "HSE06": {"crystal's_gap": 2.09, "in_the_perfect_crystal": "none found", "window": [0.43, 1.48], "at_the_core": {"+1/0": 1.06, "0/−1": 1.27}, "binding_eV_with_the_Fermi_level_at_the_window's_ends": [-0.06, 0.58]}}, "by_place": {"about": "r²SCAN's binding at each unlike place that it relaxed, with the charge +1 there and in the perfect crystal.", "columns": ["x from the core's middle (Å)", "y", "the clean site's volume (% over the crystal's)", "nearest atoms", "binding (eV)"], "rows": [[4.8, -4.4, 2.3, "4 As + 6 Al at 2.49–3.00 Å", -0.05], [0.3, -0.6, 9.2, "3 As + 6 Al at 2.75–3.42 Å", -0.06], [2.9, 5.6, -4.5, "4 As + 6 Al at 2.44–2.90 Å", -0.06], [1.1, -4.2, 9.1, "4 As + 6 Al at 2.49–3.10 Å", -0.06], [-0.1, -0.6, 9.3, "4 As + 7 Al at 2.75–3.43 Å", -0.06], [4.2, -1.1, 1.3, "4 As + 5 Al at 2.44–2.99 Å", -0.12]]}, "structures_in_r²SCAN": {"about": "Of the main states. Atoms are given in Å from the guest, with z along the line, and at the core y normal to {111}. The crystal's nearest neighbours are 2.46 Å apart. An interstitial's clean site is the six nearest atoms of the clean cell. A Löwdin charge depends on its basis, and suits only a comparison of the two places.", "clean_core": {"period_ang": 4.02, "in_8.03_ang_of_line": {"rings_of_3_4_5_or_7_atoms": {"5": 2, "7": 6}, "atoms_without_their_four_usual_neighbours": {"Al bonded to 1 Al and 2 As": 2, "Al bonded to 1 Al and 3 As": 2}}, "shortest_and_longest_bonds_ang": {"Al–As": [2.38, 2.64], "Al–Al": [2.53, 2.53]}, "least_and_greatest_bond_angle_deg": [92, 141]}, "at_the_core": {"ang_from_the_core's_middle": 6.5, "side": "away from the extra half-plane (stretched)", "clean_site's_Voronoi_volume_percent_over_the_crystal's": 2.3, "electron's_potential_energy_at_the_clean_site_over_the_far_atoms'_eV": -0.16, "nearest_atoms": "4 As + 6 Al at 2.49–3.00 Å", "host_atoms_that_moved_over_0.3_bonds": 0, "Lowdin_charge_e": 0.75, "moment_added_to_the_cell_muB": 0.0, "charge_correction_eV": 0.07, "atoms": ["Li 0.00 0.00 0.00", "As -1.18 0.85 2.03", "As -1.17 0.86 -2.03", "As -0.16 -2.51 -0.05", "As 2.42 0.76 0.05", "Al 2.27 -1.75 -0.01", "Al 1.33 1.67 -2.00", "Al -1.35 -1.68 2.00", "Al -2.35 1.77 -0.01", "Al 1.32 1.66 2.10", "Al -1.34 -1.67 -2.10"]}, "in_the_perfect_crystal": {"nearest_atoms": "4 As + 6 Al at 2.48–2.91 Å", "host_atoms_that_moved_over_0.3_bonds": 0, "Lowdin_charge_e": 0.75, "moment_added_to_the_cell_muB": 0.0, "charge_correction_eV": 0.07, "atoms": ["Li 0.00 0.00 0.00", "As 0.00 -2.48 0.00", "As -1.17 0.83 -2.03", "As 2.34 0.83 0.00", "As -1.17 0.83 2.03", "Al 2.37 -1.68 0.00", "Al -1.19 -1.68 -2.05", "Al 1.19 1.68 -2.05", "Al -1.19 -1.68 2.06", "Al 1.19 1.68 2.06", "Al -2.38 1.68 0.00"]}}, "notes_on_the_results": {"doubts": ["The defect is hardly bound or is repelled, so the value is only that of the best place tried, 6 Å from the core's middle, and would tend to zero farther out."]}, "run_times": ["r²SCAN relaxation of the host alone in the dipole's cell, with a search for lower electronic states, in our DFT code (576 atoms): 31 s on one H100.", "a search of a defect's sites and shapes, with the learned potential PET-MAD, 2 runs (576 atoms): 304 to 312 s each on 16 vCPUs (AMD EPYC 9755, Intel Xeon 6975P-C).", "r²SCAN relaxation of the defect in the dipole's cell, with a search for lower electronic states, in our DFT code, 34 runs (577 atoms): 30 to 208 s each on one H100.", "relaxations with a learned potential, and not DFT, 16 runs (577 atoms): 5 to 19 s each on one shared H100.", "r²SCAN relaxation of the host after the guest has left, in the dipole's cell, with a search for lower electronic states, in our DFT code, 7 runs (576 atoms): 32 to 39 s each on one H100.", "HSE06 single point of the defect in the dipole's cell, with a search for lower electronic states, in our DFT code, 6 runs (577 atoms): 49 to 54 s each on one H100.", "HSE06 single point of the host alone in the dipole's cell, with a search for lower electronic states, in our DFT code (576 atoms): 49 s on one H100.", "r²SCAN relaxation of carriers that the clean core traps, in the dipole's cell, with a search for lower electronic states, in our DFT code, 6 runs (576 atoms): 59 to 169 s each on one H100.", "HSE06 single point of carriers that the clean core traps, in the dipole's cell, with a search for lower electronic states, in our DFT code, 3 runs (576 atoms): 52 to 53 s each on one H100.", "dielectric-dependent r²SCAN hybrid single point of the defect in the dipole's cell, with a search for lower electronic states, in our DFT code, 2 runs (577 atoms): 71 to 74 s each on one H100.", "dielectric-dependent r²SCAN hybrid single point of the host alone in the dipole's cell, with a search for lower electronic states, in our DFT code (576 atoms): 70 s on one H100.", "r²SCAN relaxation of the host alone in the perfect supercell, with a search for lower electronic states, in our DFT code (576 atoms): 24 s on one H100.", "r²SCAN relaxation of the defect in the perfect supercell, with a search for lower electronic states, in our DFT code, 6 runs (577 atoms): 27 to 68 s each on one H100.", "HSE06 single point of the defect in the perfect supercell, with a search for lower electronic states, in our DFT code (577 atoms): 50 s on one H100.", "HSE06 single point of the host alone in the perfect supercell, with a search for lower electronic states, in our DFT code (576 atoms): 50 s on one H100.", "dielectric-dependent r²SCAN hybrid single point of the defect in the perfect supercell, with a search for lower electronic states, in our DFT code (577 atoms): 70 s on one H100.", "dielectric-dependent r²SCAN hybrid single point of the host alone in the perfect supercell, with a search for lower electronic states, in our DFT code (576 atoms): 72 s on one H100."]}